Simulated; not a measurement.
{"formula": "La3Ni3Ga", "space_group": "Cmcm", "property": "relaxed structure and formation energy", "method": {"name": "r²SCAN", "program": "dft", "known_error": "On alloys and other crystals with few anions or none in our tests, it missed measured formation enthalpies by 0.05 eV per atom and volumes by 1.5% on average. Its competing phases and elements may have used any of our builds. Put on one zero, their energies agreed within 0.13 meV per atom in nine of ten, but about one magnetic run in fifty ended in another state."}, "notes": ["A learned potential took the relaxation's first steps, and DFT finished it. No distortion of lower symmetry was looked for, except any that an order of spins or orbitals brings, so the crystal may be unstable against one.", "The hull is built from a list of measured and predicted phases of these elements, in the same method. Most of those were relaxed by a learned potential and then loosely by DFT, which in a few left the potential's cell as it was.", "In our tests the cohesive energies of 22 transition metals missed by 0.4 eV per atom on average, and a compound carries its elements' errors in proportion.", "The states at the Fermi level are averaged over about 0.1 eV.", "A label such as La1 counts that element's sites, in the structure's order.", "The formation energy is relative to double hcp La, ferromagnetic fcc Ni and α-Ga.", "Our list of phases has no other structure of this formula, so none was compared."], "values": {"formation_energy_eV_per_atom": -0.396, "energy_above_hull_meV_per_atom": 18, "cohesive_energy_eV_per_atom": 4.48, "band_gap_eV": 0.0, "states_at_fermi_level_per_eV_per_atom": 0.84, "unenhanced_sommerfeld_coefficient_mJ_per_K2_per_mol_of_atoms": 1.98, "density_g_per_cm3": 7.42, "volume_Å3_per_atom": 21.19, "magnetic_order": "none", "dimensions_of_bonding": 3, "is_polar": false, "nearest_neighbours_Å": {"Ni–Ga": 2.48, "Ni–Ni": 2.6, "La–Ni": 2.88}, "neighbours": {"La1": "7 Ni (2 at 2.88, 4 at 3.16 and 1 at 3.22 Å), 2 Ga at 3.41 Å and 6 La (2 at 3.53 and 4 at 3.69 Å)", "La2": "6 Ni at 3.01 to 3.05 Å, 3 Ga (1 at 3.24 and 2 at 3.41 Å) and 6 La at 3.53 to 3.98 Å", "Ni1": "2 Ni at 2.60 Å (121° apart) and 7 La (2 at 2.88, 4 at 3.03 and 1 at 3.22 Å)", "Ni2": "2 Ga at 2.48 Å, 2 Ni at 2.60 and 2.69 Å and 6 La at 3.01 to 3.16 Å", "Ga": "4 Ni at 2.48 Å and 8 La (2 at 3.24 and 6 at 3.41 Å) [icosahedron]"}, "lowest_mixture_of_other_formulas": [{"formula": "LaNi", "space_group": "Cmcm", "share_of_atoms": 0.571, "formation_energy_eV_per_atom": -0.264, "structure_is_from": "the Materials Project"}, {"formula": "LaNiGa", "space_group": "P2_1/c", "share_of_atoms": 0.429, "formation_energy_eV_per_atom": -0.615, "structure_is_from": "the Materials Project"}], "energy_above_that_mixture_meV_per_atom": 18}, "structure": {"cell": {"a": 4.172, "b": 10.425, "c": 13.641}, "sites": [["La", "4c", 0, -0.0003, 0.25], ["La", "8f", 0, 0.2795, 0.104], ["Ni", "4c", 0, 0.6906, 0.25], ["Ni", "8f", 0, 0.4325, 0.5841], ["Ga", "4a", 0, 0, 0]], "relaxed_in": "r²SCAN", "before_relaxation": {"source": "a calculated one from the Alexandria database", "space_group": "Cmcm", "cell": {"a": 4.195, "b": 10.423, "c": 13.738}, "sites": [["La", "4c", 0, 0.0026, 0.25], ["La", "8f", 0, 0.2837, 0.1032], ["Ni", "4c", 0, 0.698, 0.25], ["Ni", "8f", 0, 0.4294, 0.587], ["Ga", "4a", 0, 0, 0]]}}, "notes_on_the_results": {"notes": ["The relaxed crystal is itself among the listed phases, one from Alexandria.", "No lower state came from starting with parallel or opposed spins."]}, "run_times": {"relaxation_and_ground_state": ["The learned potential PET-OMat, first guess at the structure, which DFT may not use (14 atoms): 12 s on 4 vCPUs (Intel Xeon).", "r²SCAN single point, 16 runs (14 atoms): from 20 s (120 k-points, light settings) to 3.2 min (120 k-points, spin-polarised, light settings) on 4 vCPUs, summing to 20 min.", "r²SCAN single point, 4 runs (spin-polarised, light settings): from 14 s (14 atoms, 120 k-points) to 28 s (28 atoms, 90 k-points) on 16 vCPUs (AMD EPYC), summing to 91 s.", "r²SCAN relaxation (14 atoms, 180 k-points, 5 steps): 40 s on 4 vCPUs (AMD EPYC 9R45).", "r²SCAN single point with band energies (14 atoms, 160 k-points, bands at 147 k-points): 58 s on 4 vCPUs (AMD EPYC 9R45).", "Together these used 1.8 vCPU-hours."]}}